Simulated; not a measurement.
{"conductor": "TaC (rock salt)", "space_group": "Fm-3m (225)", "shape": "a free-standing (111) film with both faces ending in Ta", "atoms_in_the_bare_cut's_repeat": "Ta8C7", "nominal_thickness_nm_at_r²SCAN's_lattice": 1.93, "series": ["The (111) films of TaC (rock salt) with both faces ending in Ta", "Conductors' bare films of about 1.8 nm in thickness"], "about": "The ballistic conductance counts the channels that are open along the current, with the atoms at rest. It's the most that this perfect periodic structure could pass, with ideal contacts, and isn't a resistivity: a real line conducts far less once it's longer than a mean free path, and roughness can scatter its surface's states most.", "method": "Plane-wave PAW DFT in VASP, in r²SCAN, PBEsol, RPBE and PBEsol+SOC, at 450 eV, with the datasets C and Ta_pv, about 15 Å of vacuum and no dipole correction. The structure is r²SCAN's, and in PBEsol and RPBE it's scaled evenly to that method's own bulk volume, without being relaxed again. PBEsol+SOC adds spin–orbit coupling to PBEsol's converged potential, without further self-consistency. The self-consistent run, which gives the work function, has a Gaussian smearing of 0.06 eV, and k-points that span 60 Å or more. In its fixed potential we took the bands and their slopes at 967 k-points in r²SCAN, on a mesh that is 3 times as fine near the Fermi level. Our own script then continued each level linearly across its cell of that mesh, found the chemical potential at 300 K, and averaged the number of open channels over the electrons' energies. The bulk's values are calculated likewise, along the same direction. The nominal thickness is that of a layer that holds the conductor's atoms at the bulk's mean volume for an atom. The excess energy is at 0 K, over as much of the bulk crystal as its atoms make, with the rest as Ta metal. That is a lower bound, as the conductor may form a richer compound before it can stand beside that element. 1 fΩ m² is 10⁻¹⁵ Ω m², and one quantum is 77.5 µS.", "structure_found_by": "It's a flat cut through the crystal. It keeps r²SCAN's bulk lattice along its plane, in the shortest repeat. PBEsol relaxed all its atoms, both as cut and from a shaken start with no symmetry. The shaken one ended no lower, to within 6 meV, so r²SCAN then relaxed the other. Longer repeats and other packings weren't searched, so it needn't be the lowest form, and a real film might reconstruct or break up. r²SCAN's relaxation has 0.1 eV of smearing, and k-points that span 40 Å or more. With those it also tried a start with parallel moments and one with mixed signs. No moment of 0.1 μB stayed that lowers the cell by 3 meV, so the final runs start with no spin.", "tests": "Our sums gave free electrons' exact conductance within 1% in one, two and three dimensions, but they can miscount at a node or a small gap, usually upwards, unless the mesh there is very fine. Several metals' bulk conductances are within about 1% of those that a second code, our DFT code, gave by another method, and CoSi's and CuAl2's within 3%. A finer mesh moved most tested bulks' by at most about 1%. In seven films, of Cu, Ru, Mo, NiAl, MoP, CoSi and NbAs, a cutoff of 600 eV, 5 Å more vacuum, denser k-points or a finer mesh for the bands moved r²SCAN's conductance by at most 1.1%, its excess energy by 0.4% and its work function by 0.03 eV (0.7%). ", "lab_check": "The conductance hasn't been checked against measurements. The work functions missed our check, on 24 clean faces of ten elements, in films of 1.5 nm or more, against Derry, Kern and Worth's recommended values (as arXiv:1902.07811 quotes them). On average r²SCAN's were 0.28 eV (5.9%) off, PBEsol's 0.20 eV (4.2%) and RPBE's 0.41 eV (8.7%), mostly too low, where our mark was 5%. Their changes between faces were 38 to 43% off, against a mark of 35%, though about 89% had the right sign.", "results": {"r²SCAN": {"ballistic_conductance_along": {"[10-1]": {"in_quanta_of_2e2_over_h_per_nm_of_width": 13.3, "per_area_of_the_cross_section_per_fOhm_m2": 0.534, "the_bulk's_per_fOhm_m2": 1.07, "over_the_bulk's": 0.497, "quanta_with_the_chemical_potential_shifted_by_eV": {"-0.2": 13.4, "-0.1": 14.4, "+0.1": 12.3, "+0.2": 12.7}, "conductivity_over_the_bulk's_if_all_states_had_one_lifetime": 0.251}, "[1-21]": {"in_quanta_of_2e2_over_h_per_nm_of_width": 12.6, "per_area_of_the_cross_section_per_fOhm_m2": 0.505, "the_bulk's_per_fOhm_m2": 1.11, "over_the_bulk's": 0.456, "quanta_with_the_chemical_potential_shifted_by_eV": {"-0.2": 13.1, "-0.1": 13.8, "+0.1": 11.6, "+0.2": 12.1}, "conductivity_over_the_bulk's_if_all_states_had_one_lifetime": 0.251}}, "density_of_states_at_the_chemical_potential_per_eV_and_atom_of_the_conductor": 0.369, "the_bulk's_density_of_states": 0.3, "work_function_eV": 4.86, "excess_energy_eV_per_atom": 0.144, "excess_energy_per_nominal_surface_J_m2": 2.0}, "PBEsol": {"lengths_scaled_by": 0.9945, "ballistic_conductance_along": {"[10-1]": {"in_quanta_of_2e2_over_h_per_nm_of_width": 14.6, "per_area_of_the_cross_section_per_fOhm_m2": 0.589, "the_bulk's_per_fOhm_m2": 1.08, "over_the_bulk's": 0.544, "quanta_with_the_chemical_potential_shifted_by_eV": {"-0.2": 14.8, "-0.1": 15.4, "+0.1": 13.3, "+0.2": 13.8}, "conductivity_over_the_bulk's_if_all_states_had_one_lifetime": 0.274}, "[1-21]": {"in_quanta_of_2e2_over_h_per_nm_of_width": 13.9, "per_area_of_the_cross_section_per_fOhm_m2": 0.558, "the_bulk's_per_fOhm_m2": 1.12, "over_the_bulk's": 0.5, "quanta_with_the_chemical_potential_shifted_by_eV": {"-0.2": 14.4, "-0.1": 14.8, "+0.1": 12.5, "+0.2": 13.0}, "conductivity_over_the_bulk's_if_all_states_had_one_lifetime": 0.274}}, "density_of_states_at_the_chemical_potential_per_eV_and_atom_of_the_conductor": 0.391, "the_bulk's_density_of_states": 0.309, "work_function_eV": 4.82, "excess_energy_eV_per_atom": 0.15, "excess_energy_per_nominal_surface_J_m2": 2.1}, "RPBE": {"lengths_scaled_by": 1.0068, "ballistic_conductance_along": {"[10-1]": {"in_quanta_of_2e2_over_h_per_nm_of_width": 14.0, "per_area_of_the_cross_section_per_fOhm_m2": 0.557, "the_bulk's_per_fOhm_m2": 1.06, "over_the_bulk's": 0.526, "quanta_with_the_chemical_potential_shifted_by_eV": {"-0.2": 13.9, "-0.1": 14.9, "+0.1": 12.5, "+0.2": 13.2}, "conductivity_over_the_bulk's_if_all_states_had_one_lifetime": 0.263}, "[1-21]": {"in_quanta_of_2e2_over_h_per_nm_of_width": 13.3, "per_area_of_the_cross_section_per_fOhm_m2": 0.527, "the_bulk's_per_fOhm_m2": 1.09, "over_the_bulk's": 0.483, "quanta_with_the_chemical_potential_shifted_by_eV": {"-0.2": 13.6, "-0.1": 14.4, "+0.1": 11.8, "+0.2": 12.5}, "conductivity_over_the_bulk's_if_all_states_had_one_lifetime": 0.263}}, "density_of_states_at_the_chemical_potential_per_eV_and_atom_of_the_conductor": 0.41, "the_bulk's_density_of_states": 0.321, "work_function_eV": 4.62, "excess_energy_eV_per_atom": 0.127, "excess_energy_per_nominal_surface_J_m2": 1.74}, "PBEsol+SOC": {"lengths_scaled_by": 0.9945, "ballistic_conductance_along": {"[10-1]": {"in_quanta_of_2e2_over_h_per_nm_of_width": 13.7, "per_area_of_the_cross_section_per_fOhm_m2": 0.551, "the_bulk's_per_fOhm_m2": 1.08, "over_the_bulk's": 0.51, "quanta_with_the_chemical_potential_shifted_by_eV": {"-0.2": 13.9, "-0.1": 14.4, "+0.1": 12.5, "+0.2": 13.4}, "conductivity_over_the_bulk's_if_all_states_had_one_lifetime": 0.257}, "[1-21]": {"in_quanta_of_2e2_over_h_per_nm_of_width": 13.0, "per_area_of_the_cross_section_per_fOhm_m2": 0.522, "the_bulk's_per_fOhm_m2": 1.11, "over_the_bulk's": 0.47, "quanta_with_the_chemical_potential_shifted_by_eV": {"-0.2": 13.6, "-0.1": 13.9, "+0.1": 11.7, "+0.2": 12.6}, "conductivity_over_the_bulk's_if_all_states_had_one_lifetime": 0.257}}, "density_of_states_at_the_chemical_potential_per_eV_and_atom_of_the_conductor": 0.376, "the_bulk's_density_of_states": 0.312}}, "agreement_on_the_conductance_per_area": {"[10-1]": {"range_across_methods_as_percent_of_their_mean": 10, "it_is": "below the bulk's in every method"}, "[1-21]": {"range_across_methods_as_percent_of_their_mean": 10, "it_is": "below the bulk's in every method"}}, "inside_the_film": {"about": "In r²SCAN. The shares of the conductance along [10-1] weigh each state by its projections on the atoms' spheres, which favour d orbitals.", "layers": 15, "spacings_of_the_top_layers_in_the_bulk_and_here_A": [[1.29, 1.138], [1.29, 1.305], [1.29, 1.32]], "percent_of_the_conductance_by_layer_from_the_top": [["Ta", 13.3], ["C", 1.0], ["Ta", 6.0], ["C", 2.0], ["Ta", 11.5], ["C", 2.5], ["Ta", 11.9], ["C", 3.5], ["Ta", 11.9], ["C", 2.5], ["Ta", 11.5], ["C", 2.0], ["Ta", 6.0], ["C", 1.0], ["Ta", 13.3]]}, "structure_in_r²SCAN": {"repeat_A": [[3.1587, 0.0, 0.0], [1.5793, 2.7355, 0.0]], "currents'_directions": {"[10-1]": [1.0, 0.0, 0.0], "[1-21]": [0.0, -1.0, 0.0]}, "atoms_A": [["Ta", 1.579, 0.912, 7.626], ["C", 3.159, 1.824, 8.764], ["Ta", 0.0, 0.0, 10.069], ["C", 1.579, 0.912, 11.389], ["Ta", 3.159, 1.824, 12.704], ["C", 0.0, 0.0, 13.962], ["Ta", 1.579, 0.912, 15.246], ["C", 3.159, 1.824, 16.55], ["Ta", 0.0, 0.0, 17.854], ["C", 1.579, 0.912, 19.138], ["Ta", 3.159, 1.824, 20.396], ["C", 0.0, 0.0, 21.711], ["Ta", 1.579, 0.912, 23.031], ["C", 3.159, 1.824, 24.336], ["Ta", 0.0, 0.0, 25.474]]}, "run_times": ["r²SCAN relaxation of a bulk crystal, in VASP, 4 runs (1 to 2 atoms): 11 to 32 s each on 16 vCPUs (AMD EPYC, Intel Xeon).", "r²SCAN bands of a bulk crystal, in VASP (2 atoms): 261 s on 16 vCPUs (Intel Xeon).", "PBEsol relaxation of a bulk crystal, in VASP, 4 runs (1 to 2 atoms): 5 to 17 s each on 16 vCPUs (AMD EPYC, Intel Xeon).", "PBEsol bands of a bulk crystal, in VASP (2 atoms): 81 s on 16 vCPUs (Intel Xeon).", "RPBE relaxation of a bulk crystal, in VASP, 4 runs (1 to 2 atoms): 8 to 15 s each on 16 vCPUs (AMD EPYC, Intel Xeon).", "RPBE bands of a bulk crystal, in VASP (2 atoms): 110 s on 16 vCPUs (Intel Xeon).", "PBEsol bands with spin–orbit coupling of a bulk crystal, in VASP (2 atoms): 362 s on 16 vCPUs (Intel Xeon).", "PBEsol relaxation of a film, in VASP, 2 runs (15 atoms): 240 to 801 s each on 16 vCPUs (AMD EPYC).", "r²SCAN relaxation of a film, in VASP (15 atoms): 918 s on 16 vCPUs (AMD EPYC).", "r²SCAN single point of a film, in VASP, 2 runs (15 atoms): 1,013 to 2,121 s each on 16 vCPUs (Intel Xeon).", "r²SCAN bands of a film, in VASP (15 atoms): 5,046 s on 16 vCPUs (Intel Xeon).", "r²SCAN single point of a bulk crystal, in VASP, 2 runs (1 to 2 atoms): 65 to 75 s each on 16 vCPUs (AMD EPYC, Intel Xeon).", "PBEsol bands of a film, in VASP (15 atoms): 2,303 s on 16 vCPUs (AMD EPYC).", "PBEsol single point of a bulk crystal, in VASP, 2 runs (1 to 2 atoms): 13 to 21 s each on 16 vCPUs (AMD EPYC, Intel Xeon).", "RPBE bands of a film, in VASP (15 atoms): 1,984 s on 16 vCPUs (AMD EPYC).", "RPBE single point of a bulk crystal, in VASP, 2 runs (1 to 2 atoms): 8 to 24 s each on 16 vCPUs (AMD EPYC).", "PBEsol bands with spin–orbit coupling of a film, in VASP (15 atoms): 13,655 s on 16 vCPUs (Intel Xeon)."]}